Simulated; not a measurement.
{"formula": "YAgF4", "space_group": "I4_1/amd", "property": "orbital make-up of the electronic states", "method": {"name": "r²SCAN, with Löwdin's projections of the states", "program": "our DFT code", "known_error": "In our tests on 61 crystals, our DFT code and VASP agreed within 0.05 eV on a centre and 1 point on a share nine times in ten, but another choice of orbitals often changes a share by 10 to 60% of itself, and typically moves a centre by 0.1 eV, or by 0.3 for an early metal's d and 0.7 for a metal's p."}, "notes": ["Our DFT code projects the states on free atoms' orbitals, made orthogonal by Löwdin's method, and our own script averages over energy, so counts and shares are approximate.", "A shell's centre is the mean energy of the middle 80% of its filled states, over all its element's atoms, and its marks are the means around their 10% and 90% points. Its count includes its share of the bonds, so a formally empty shell has one too.", "What a shell has below the lowest energy that is counted, as in the 2s bands of N, O and F, is left out, so its count can be short.", "Energies are from the valence-band top, and states are counted down to −12 eV. A shell may have gaps between its marks, so its centre is a mean and needn't be a level. Weight in a distant band can pull a mark far out, and the centre too.", "The shares of the highest filled and the lowest empty state are means over any states that are degenerate with them. Those within 0.3 eV can differ, since a flatter band nearby can outweigh that state.", "The d shell of Y is wide enough to take in part of the neighbours' states, so its weight in the filled states can be too high.", "The remaining notes are on the crystal's structure and ground state.", "r²SCAN puts Cu's and Ag's filled d levels too high, so such a compound's gap is typically 1 to 2 eV too narrow, and can close."], "caution": "Some of these results are doubtful; see the notes after them.", "values": {"filled_shells": {"Ag 4d": {"electrons_per_atom": 10.0, "centre_eV": -0.54, "lower_mark_eV": -2.2, "upper_mark_eV": -0.2}, "Y 4d": {"electrons_per_atom": 0.9, "centre_eV": -4.99, "lower_mark_eV": -5.5, "upper_mark_eV": -3.4}, "F 2p": {"electrons_per_atom": 5.6, "centre_eV": -4.19, "lower_mark_eV": -5.3, "upper_mark_eV": -2.9}}, "shares_within_0.3_eV_of_the_valence_band_top_percent": {"Ag 4d": 85, "F 2p": 14, "the rest": 1}, "shares_within_0.3_eV_of_the_conduction_band_bottom_percent": {"F 2p": 4, "the rest": 96}, "shares_of_the_highest_filled_state_percent": {"Ag 4d": 83, "F 2p": 17}, "shares_of_the_lowest_empty_state_percent": {"F 2p": 2, "the rest": 97}}, "structure": {"origin_choice": 2, "cell": {"a": 5.619, "c": 10.729}, "sites": [["Ag", "4a", 0, 0.75, 0.125], ["Y", "4b", 0, 0.25, 0.375], ["F", "16f", 0.2822, 0, 0]], "relaxed_in": "r²SCAN", "starting_structure": "a calculated one from the Open Quantum Materials Database"}, "ground_state": {"method": "r²SCAN", "program": "our DFT code", "energy_above_hull_meV_per_atom": 50, "magnetic_order": "none"}, "notes_on_the_results": {"notes": ["The rest of the states lies in shells that aren't named, such as most elements' outer s, or in no orbital, as between the atoms. At the conduction-band bottom it is so large that the named shells are a poor description. Most metals' empty p shells aren't projected on, so their neighbours' counts and shares take in part of that weight.", "The remaining notes are on the crystal's structure and ground state.", "The crystal lies 50 meV per atom above another structure of this formula, one built by analogy with a form of KGdF₄, in space group Pnma."]}, "run_times": {"this_property": ["Our DFT code, r²SCAN single point with density of states (12 atoms, 5×5×5 k-mesh, 11×11×11 k-mesh for the density of states): 10 s on 16 vCPUs (AMD EPYC)."]}}